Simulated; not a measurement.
{"formula": "Zr6Fe2In", "space_group": "Immm", "property": "altermagnetism and spin splitting", "method": {"name": "r²SCAN", "program": "dft", "known_error": "Its classing of a given order agreed with a second analysis for all 137 antiferromagnets in our tests, so it is as sure as the calculated order and structure."}, "notes": ["The remaining notes are on the crystal's structure and ground state.", "r²SCAN puts the magnetic metals Cr, Fe and Co too low in energy beside many of their compounds, so one that has been made can seem unstable, most of all where that element is among its competing phases.", "r²SCAN can give a metal moments that are too large, or that the real one lacks, and can choose the wrong order."], "structure": {"cell": {"a": 8.533, "b": 8.75, "c": 10.023}, "sites": [["Zr", "8l", 0, 0.2946, 0.2388], ["Zr", "8m", 0.189, 0, 0.1731], ["Zr", "8n", 0.2983, 0.3083, 0], ["Fe", "4g", 0, 0.1666, 0], ["Fe", "4i", 0, 0, 0.3776], ["In", "2b", 0, 0.5, 0.5], ["In", "2d", 0.5, 0, 0.5]], "relaxed_in": "r²SCAN", "starting_structure": "a calculated one from the Alexandria database"}, "values": {"is_altermagnet": false, "largest_spin_moment_within_a_sphere_μB": 2.07}, "ground_state": {"method": "r²SCAN", "program": "dft", "energy_above_hull_meV_per_atom": 136, "magnetic_order": "antiferromagnetic"}, "notes_on_the_results": {"notes": ["In the calculated order, spins are parallel out to 2.91 Å, and opposed in all of the Fe1–Fe2 pairs at 4.06 Å and in none at 5.31 Å. An element's sites are numbered as they come in the structure. The real crystal's pattern can be another.", "It isn't an altermagnet, since a translation takes one spin's atoms to the other's, which makes the two spins' bands the same at every k-point. None of the orders that were searched is one."]}}